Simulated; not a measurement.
{"formula": "Sr3Al2O6", "space_group": "I4/mmm", "property": "elastic stiffness", "method": {"name": "r²SCAN, from the stresses under strains of about 1% with the atoms relaxed, at 0 K", "program": "dft", "known_error": "In our tests of r²SCAN on semiconductors and insulators without moments, the bulk modulus was typically 6% from the measured one (167 crystals), and the shear modulus 4%, mostly too high (57)."}, "notes": ["The constants are the independent ones, in Voigt's notation, with x along a and y in the plane of a and b.", "The first three moduli are a polycrystal's, as Hill's means of Reuss's and Voigt's bounds, and they give the sound speeds and the Debye temperature. The hydrostatic bulk modulus is a single crystal's, in the limit of zero pressure. The minimum conductivity is Cahill's estimate of what vibrations alone would carry in the same solid fully disordered, at high temperature, and isn't the crystal's.", "An elastically stable crystal can still have unstable vibrations.", "The remaining notes are on the crystal's structure and ground state.", "The gap in r²SCAN is typically 20 to 30% too narrow, by our tests."], "structure": {"cell": {"a": 3.75, "c": 20.174}, "sites": [["Sr", "2a", 0, 0, 0], ["Sr", "4e", 0, 0, 0.1826], ["Al", "4e", 0, 0, 0.396], ["O", "4e", 0, 0, 0.307], ["O", "8g", 0, 0.5, 0.0858]], "relaxed_in": "r²SCAN", "starting_structure": "a calculated one from the Alexandria database"}, "values": {"bulk_modulus_GPa": 134, "shear_modulus_GPa": 75.8, "young_modulus_GPa": 191, "poisson_ratio": 0.26, "elastically_stable": true, "elastic_constants_GPa": {"C11": 210, "C12": 146, "C13": 63.5, "C33": 242, "C44": 73.8, "C66": 148}, "density_g_per_cm3": 4.83, "hydrostatic_bulk_modulus_GPa": 133, "bulk_modulus_bounds_GPa": [133, 134], "shear_modulus_bounds_GPa": [66.5, 85.1], "universal_anisotropy_index": 1.4, "bulk_over_shear_modulus": 1.76, "young_moduli_along_x_y_z_GPa": [107, 107, 219], "linear_compressibilities_along_x_y_z_per_TPa": [2.29, 2.29, 2.93], "longitudinal_sound_speed_km_per_s": 6.97, "transverse_sound_speed_km_per_s": 3.96, "mean_sound_speed_km_per_s": 4.4, "debye_temperature_K": 559, "minimum_lattice_thermal_conductivity_W_per_m_K": 1.5}, "ground_state": {"method": "r²SCAN", "program": "dft", "energy_above_hull_meV_per_atom": 43, "magnetic_order": "none"}, "run_times": {"this_property": ["r²SCAN relaxation in a fixed cell for the elastic constants, 2 runs (11 atoms, 128 k-points): 9 s (4 steps) and 10 s (5 steps) on 16 vCPUs (AMD EPYC).", "r²SCAN relaxation in a fixed cell for the elastic constants, 2 runs (11 atoms, 128 k-points, 5 steps): 17 s each on 4 vCPUs (AMD EPYC).", "Together these used 7.3 vCPU-minutes."]}}